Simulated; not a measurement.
{"formula": "LiCr5Te8", "space_group": "F-43m", "property": "Bader charges", "method": {"name": "r²SCAN+rVV10, with Bader's analysis of the density", "program": "our DFT code", "known_error": "In our tests on over 100 crystals, our DFT code's and VASP's mean charges of an element differed by 0.01 e in the median, and by about 0.3 e at most, in perchlorates, where our DFT code's match a calculation with all the electrons."}, "notes": ["Sites are numbered by element in the order of the structure's list, and are given only where an element's atoms differ by 0.05 e or more.", "A Bader charge is not an oxidation state: in a salt it's usually smaller, and in an alloy it also counts how the atoms share the space.", "Our own script averages the atoms' charges, and gives any maximum of the density on a bond between two like atoms of a non-metal or metalloid to those atoms.", "Electrons between the atoms, as in an electride, count as an atom's unless the density has a maximum there.", "The values leave out spin–orbit coupling.", "The remaining notes are on the crystal's structure and ground state.", "r²SCAN+rVV10 can give a metal moments that are too large, or that the real one lacks, and can choose the wrong order.", "r²SCAN's large moments on Cr made several metals' volumes over 5% too large in our tests."], "caution": "The crystal's structure or ground state is in some doubt; see the notes after the results.", "values": {"mean_charges_e": {"Li": 0.86, "Cr": 0.98, "Te": -0.72}, "charges_of_unlike_sites_e": {"Cr1": 0.89, "Cr2": 1.0}, "mean_basin_volumes_Å3": {"Li": 3.8, "Cr": 13.3, "Te": 37.3}}, "structure": {"cell": {"a": 11.381}, "sites": [["Li", "4a", 0, 0, 0], ["Cr", "4c", 0.25, 0.25, 0.25], ["Cr", "16e", 0.6273, 0.6273, 0.6273], ["Te", "16e", 0.3838, 0.3838, 0.3838], ["Te", "16e", 0.865, 0.865, 0.865]], "relaxed_in": "r²SCAN+rVV10", "starting_structure": "a calculated one from the Alexandria database"}, "ground_state": {"method": "r²SCAN+rVV10", "program": "our DFT code", "energy_above_hull_meV_per_atom": 46, "magnetic_order": "ferromagnetic"}, "notes_on_the_results": {"notes": ["The remaining notes are on the crystal's structure and ground state.", "Learned potentials relaxed some other structures of this formula and put them higher, and DFT didn't calculate them, so one may still be lower.", "The Cr ions lie on a symmetry axis and, by a rough count from the net moment, may have their d level partly filled, and no run started from a Jahn–Teller distortion that alternates from ion to ion. So r²SCAN+rVV10 could have missed a gap that needs such a distortion, or an order of the orbitals or charges."]}, "run_times": {"this_property": ["Our DFT code, r²SCAN+rVV10 single point with Bader charges (14 atoms, 6×6×6 k-mesh, spin-polarised): 47 s on 16 vCPUs (Intel Xeon)."]}}